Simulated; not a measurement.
{"formula": "La8C3NCl4", "space_group": "R-3m", "property": "plasma frequency and Fermi velocity", "method": {"name": "r²SCAN", "program": "The DFT code and BoltzTraP2 26.3.1", "known_error": "In our tests on 28 metals, its plasma frequencies missed the measured ones by 13% in the median and were mostly too high, most of all in the magnets Fe and FeSn, at 1.7 and 2.6 times the measured."}, "notes": ["BoltzTraP2 interpolated the bands from 10425 irreducible k-points. The sums over the Fermi surface are at 300 K, without spin–orbit coupling. The plasma frequency is Drude's, unscreened. All electrons are taken to have one mean free path λ, which isn't calculated. Correlations that make electrons heavier are left out."], "values": {"plasma_frequency_eV": 3.02, "rms_fermi_velocity_1e5_m_per_s": 4.31, "resistivity_times_mean_free_path_1e-16_ohm_m2": 26.4, "lowest_plasma_frequency_eV": 1.31, "highest_plasma_frequency_eV": 3.58, "resistivity_times_mean_free_path_along_best_axis_1e-16_ohm_m2": 19.3, "resistivity_times_mean_free_path_along_worst_axis_1e-16_ohm_m2": 104}, "structure": {"cell": {"a": 7.67, "c": 21.881}, "sites": [["La", "6c", 0, 0, 0.2317], ["La", "18h", 0.1652, 0.8348, 0.5641], ["C", "9d", 0.5, 0, 0.5], ["N", "3b", 0, 0, 0.5], ["Cl", "3a", 0, 0, 0], ["Cl", "9e", 0.5, 0, 0]], "relaxed_in": "r²SCAN", "starting_structure": "a calculated one from the Alexandria database"}, "ground_state": {"method": "r²SCAN", "program": "dft", "energy_above_hull_meV_per_atom": 1, "magnetic_order": "none"}, "notes_on_the_results": {"notes": ["The plasma frequency is 3.58 eV in the ab plane and 1.31 along c, with a root mean square of 3.02. On their own k-mesh, these sums have 0.44 states per eV and atom at the Fermi level.", "The resistivity times λ is 19.3 × 10⁻¹⁶ Ω m² in the ab plane and 104 along c, with a harmonic mean of 26.4."]}, "run_times": {"this_property": ["r²SCAN single point with band energies, 27 runs (16 atoms, 5×5×5 k-mesh): from 14 s (bands at 32 k-points) to 3.3 min (bands at 948 k-points) on 16 vCPUs (Intel Xeon), summing to 35 min.", "BoltzTraP2, band interpolation and Boltzmann transport, 5 runs (16 atoms): from 3 s (6 bands, 32 irreducible k-points) to 8 s (6 bands, 1,144 irreducible k-points) on 4 vCPUs (AMD EPYC), summing to 22 s.", "BoltzTraP2, band interpolation and Boltzmann transport, 2 runs (16 atoms, 6 bands): 62 s (3,588 irreducible k-points) and 7.7 min (10,425 irreducible k-points) on 32 vCPUs (AMD EPYC).", "Together these used 14 vCPU-hours."]}}